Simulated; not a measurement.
{"formula": "HgInGaTe4", "space_group": "I-4", "property": "relaxed structure and formation energy", "method": {"name": "r²SCAN+rVV10", "program": "dft"}, "notes": ["A learned potential took the relaxation's first steps, and DFT finished it. No distortion of lower symmetry was looked for, except any that an order of spins or orbitals brings, so the crystal may be unstable against one.", "The values with spin–orbit coupling rest on a further run, with no atom moved. All the others leave it out.", "The hull is built from a list of measured and predicted phases of these elements, in the same method. Most of those were relaxed by a learned potential and then loosely by DFT, which in a few left the potential's cell as it was.", "Our list of phases has no other structure of this formula, so none was compared.", "Without spin–orbit coupling, a narrow gap in r²SCAN+rVV10 of a compound of Sb, Te, Hg or Tl can be too wide as well as too narrow.", "With spin–orbit coupling a gap in r²SCAN+rVV10 is usually too narrow, so it needn't be nearer the real one than the gap without."], "structure": {"cell": {"a": 6.18, "c": 12.177}, "sites": [["Hg", "2a", 0, 0, 0], ["In", "2c", 0, 0.5, 0.25], ["Ga", "2b", 0, 0, 0.5], ["Te", "8g", 0.2076, 0.2623, 0.6336]], "relaxed_in": "r²SCAN+rVV10", "before_relaxation": {"source": "a calculated one from the Open Quantum Materials Database", "space_group": "I-4", "cell": {"a": 6.285, "c": 12.446}, "sites": [["Hg", "2a", 0, 0, 0], ["In", "2c", 0, 0.5, 0.25], ["Ga", "2b", 0, 0, 0.5], ["Te", "8g", 0.2093, 0.2605, 0.633]]}}, "values": {"formation_energy_eV_per_atom": -0.366, "energy_above_hull_meV_per_atom": 0, "cohesive_energy_eV_per_atom": 2.71, "band_gap_eV": 1.05, "gap_is_direct": true, "least_direct_gap_eV": 1.05, "density_g_per_cm3": 6.39, "volume_Å3_per_atom": 33.22, "magnetic_order": "none", "formation_energy_with_spin_orbit_eV_per_atom": -0.367, "band_gap_with_spin_orbit_eV": 0.79, "least_direct_gap_with_spin_orbit_eV": 0.79, "dimensions_of_bonding": 3, "is_polar": false, "nearest_neighbours_Å": {"Ga–Te": 2.63, "In–Te": 2.81, "Hg–Te": 2.84}, "neighbours": {"Hg": "4 Te at 2.84 Å [HgTe₄ tetrahedron]", "In": "4 Te at 2.81 Å [InTe₄ tetrahedron, angles 105 to 119°]", "Ga": "4 Te at 2.63 Å [GaTe₄ tetrahedron, angles 104 to 112°]", "Te": "1 Ga at 2.63 Å, 1 In at 2.81 Å and 1 Hg at 2.84 Å"}, "lowest_mixture_of_other_formulas": [{"formula": "HgGa2Te4", "space_group": "I-4", "share_of_atoms": 0.5, "formation_energy_eV_per_atom": -0.349, "structure_is_from": "the Materials Project"}, {"formula": "HgIn2Te4", "space_group": "I-4", "share_of_atoms": 0.5, "formation_energy_eV_per_atom": -0.376, "structure_is_from": "the Materials Project"}], "energy_above_that_mixture_meV_per_atom": -3}, "notes_on_the_results": {"notes": ["Through its 4 Te, Hg shares corners with 4 In and 4 Ga. Through its 4 Te, In shares corners with 4 Hg and 4 Ga. Through its 4 Te, Ga shares corners with 4 Hg and 4 In.", "The formation energy is relative to solid Hg, fcc In, α-Ga and trigonal Te.", "The relaxed crystal is itself among the listed phases, one from OQMD.", "No moments survive from a start with parallel spins.", "The band gap is direct, at Γ."], "on_the_method": {"known_error": "On compounds with a large volume per atom in our tests, it missed measured formation enthalpies by 0.06 eV per atom and volumes by 1.7% on average. Its competing phases and elements may have used any of our builds. Put on one zero, their energies agreed within 0.13 meV per atom in nine of ten, but about one magnetic run in fifty ended in another state."}}, "run_times": {"relaxation_and_ground_state": ["The learned potential PET-MAD, first guess at the structure, which DFT may not use (7 atoms): 12 s on 4 vCPUs (AMD EPYC).", "r²SCAN+rVV10 single point, 3 runs (7 atoms): from 9 s (32 k-points) to 14 s (36 k-points, spin-polarised) on 4 vCPUs, summing to 34 s.", "r²SCAN+rVV10 relaxation (7 atoms, 36 k-points, 6 steps): 36 s on 4 vCPUs (Intel Xeon).", "r²SCAN+rVV10 single point with band energies, 2 runs (7 atoms, 36 k-points): 15 s (bands at 23 k-points) and 26 s (bands at 62 k-points) on 4 vCPUs (AMD EPYC).", "r²SCAN+rVV10+SOC single point with band energies, 2 runs (7 atoms, 32 k-points): 13 s (bands at 8 k-points) and 15 s (with a search for the band edges over many further k-points) on 16 vCPUs.", "Together these used 16 vCPU-minutes."]}}